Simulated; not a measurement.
{"formula": "Ba2GeSi3", "space_group": "Fmmm", "property": "electric field gradients and quadrupole couplings", "method": {"name": "r²SCAN", "program": "dft", "known_error": "In our tests on 74 crystals, 83 quadrupole couplings of various elements lay typically 10% from the measured ones, and within 25% four times in five, though small ones can be far off."}, "notes": ["The gradients are for atoms at rest. Vzz is the tensor's principal value of largest size. A coupling is the size of eQVzz/h, for the isotope's tabulated quadrupole moment Q (Stone, IAEA, INDC(NDS)-0833, 2021). A site's number counts its element's sites in the structure's order."], "caution": "Some of these results are doubtful; see the notes after them.", "values": {"sites": {"Ba1": {"Vzz_1e21_V_per_m2": 2.03, "asymmetry": 0.83, "Vzz_axis": "along a", "isotope": "137Ba", "quadrupole_coupling_size_MHz": 11.6, "highest_NQR_line_MHz": 6.42}, "Ba2": {"Vzz_1e21_V_per_m2": -2.59, "asymmetry": 1.0, "isotope": "137Ba", "quadrupole_coupling_size_MHz": 14.8, "highest_NQR_line_MHz": 8.51}, "Ge": {"Vzz_1e21_V_per_m2": -12.0, "asymmetry": 0.39, "isotope": "73Ge", "quadrupole_coupling_size_MHz": 56.7, "highest_NQR_line_MHz": 9.32}, "Si1": {"Vzz_1e21_V_per_m2": -2.61, "asymmetry": 0.12}, "Si2": {"Vzz_1e21_V_per_m2": -3.0, "asymmetry": 0.69}}}, "structure": {"cell": {"a": 8.762, "b": 10.07, "c": 14.302}, "sites": [["Ba", "8f", 0.25, 0.25, 0.25], ["Ba", "8h", 0, 0.2485, 0], ["Ge", "8i", 0, 0, 0.165], ["Si", "8i", 0, 0, 0.3387], ["Si", "16n", 0.2397, 0, 0.4167]], "relaxed_in": "r²SCAN", "starting_structure": "a calculated one from the Alexandria database"}, "ground_state": {"method": "r²SCAN", "program": "dft", "energy_above_hull_meV_per_atom": 81, "magnetic_order": "none"}, "notes_on_the_results": {"notes": ["At Ge, Si1 and Si2, a coarser mesh of k-points may change the gradient by up to a quarter, or by 0.04 × 10²¹ V/m² where it is small.", "Where the asymmetry is near 1, Vzz's sign and axis say little."]}, "run_times": {"this_property": ["r²SCAN single point with electric field gradients, 2 runs (12 atoms): 7 s (288 k-points) and 14 s (720 k-points) on 16 vCPUs (AMD EPYC)."]}}